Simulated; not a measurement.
{"formula": "Hg3CdS4", "space_group": "I-42m", "property": "self-trapping of a carrier as a small polaron", "of": {"carrier": "electron"}, "method": {"name": "r²SCAN+rVV10 supercell at one k-point, searched from several distortions in PBEsol, with the carrier's self-interaction avoided by taking its energy from an orbital of the distorted, neutral cell and its forces from a run with a twentieth of it", "program": "VASP 6.6.1, with our DFT code for the permittivities", "known_error": "In 34 cases in oxides and halides, of which only three were free holes, it agreed with measurement on whether a carrier traps itself."}, "notes": ["A starting distortion around a single atom was calculated for Hg, and for no other element.", "The values leave out spin–orbit coupling.", "The remaining notes are on the crystal's structure and ground state.", "The ground state's two gaps alone don't show whether spin–orbit coupling has inverted the bands."], "caution": "The crystal's structure or ground state is in some doubt; see the notes after the results.", "structure": {"cell": {"a": 5.883, "c": 11.767}, "sites": [["Hg", "2a", 0, 0, 0], ["Hg", "4d", 0, 0.5, 0.25], ["Cd", "2b", 0, 0, 0.5], ["S", "8i", 0.2484, 0.2484, 0.3758]], "relaxed_in": "r²SCAN+rVV10", "starting_structure": "a calculated one from the Alexandria database"}, "values": {"trapping_energy_eV": 0.0}, "ground_state": {"method": "r²SCAN+rVV10", "program": "our DFT code", "energy_above_hull_meV_per_atom": 35, "magnetic_order": "none"}, "notes_on_the_results": {"notes": ["The supercell has 48 atoms, and its images lie 11.0 Å apart. In that cell, at one mean-value k-point, away from Γ, VASP relaxed three starting distortions with PBEsol, in which none bound the electron, and then the likeliest of them with r²SCAN+rVV10. In r²SCAN+rVV10, at that k-point, the undistorted cell's lowest empty orbital is 59% on S, 35% on Hg and 6% on Cd, counting only what lies within spheres about the atoms, which would miss much of it if it is s-like.", "No self-trapped electron was found. From the likeliest starting structure it spread too far to count as localised in both functionals, even when the forces that it exerts on the atoms were artificially increased. So the trapping energy is given as 0. A large polaron, wider than the cell, isn't ruled out.", "The remaining notes are on the crystal's structure and ground state.", "In r²SCAN+rVV10, a gap as narrow as this crystal's is often half the real one, or less."]}, "run_times": {"this_property": ["Our DFT code, r²SCAN single point, 2 runs (8 atoms): 7 s (200 k-points) and 10 s (75 k-points) on 4 vCPUs.", "Our DFT code, r²SCAN single point with band energies, 2 runs (8 atoms, 147 k-points): 7 s (bands at 3 k-points) and 22 s (bands at 70 k-points) on 4 vCPUs (Intel Xeon).", "Our DFT code, r²SCAN DFPT permittivity and Born charges with their ground state (8 atoms, 75 k-points): 9.1 min on 4 vCPUs (AMD EPYC).", "Our DFT code, r²SCAN DFPT Γ-point phonons with their ground state (8 atoms, 75 k-points): 7.1 min on 16 vCPUs (AMD EPYC).", "pydefect, finite-size charge corrections: 2 s on 4 vCPUs (AMD EPYC)."]}}